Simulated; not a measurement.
{"formula": "LaCu5In7", "space_group": "Imm2", "property": "electric field gradients and quadrupole couplings", "method": {"name": "r²SCAN", "program": "dft", "known_error": "In our tests on 74 crystals, 83 quadrupole couplings of various elements lay typically 10% from the measured ones, and within 25% four times in five, though small ones can be far off."}, "notes": ["The gradients are for atoms at rest. Vzz is the tensor's principal value of largest size. A coupling is the size of eQVzz/h, for the isotope's tabulated quadrupole moment Q (Stone, IAEA, INDC(NDS)-0833, 2021). A site's number counts its element's sites in the structure's order.", "Spin–orbit coupling is left out, which can move the gradients at and beside In. In our tests it moved some heavy elements' by next to nothing, and Bi's in Bi₂Se₃ by over half."], "caution": "Some of these results are doubtful; see the notes after them.", "structure": {"cell": {"a": 5.588, "b": 9.461, "c": 9.412}, "sites": [["La", "2a", 0, 0, 0], ["Cu", "2b", 0, 0.5, 0.2688], ["Cu", "8e", 0.2423, 0.2427, 0.7502], ["In", "2a", 0, 0, 0.3462], ["In", "2a", 0, 0, 0.6609], ["In", "2b", 0, 0.5, 0.7303], ["In", "4d", 0, 0.299, 0.4874], ["In", "4d", 0, 0.3425, 0.0154]], "relaxed_in": "r²SCAN", "starting_structure": "a guess, made by putting other elements into a known structure and scaling its cell"}, "values": {"sites": {"La": {"Vzz_1e21_V_per_m2": 1.72, "asymmetry": 0.24, "isotope": "139La", "quadrupole_coupling_size_MHz": 8.56, "highest_NQR_line_MHz": 1.82}, "Cu1": {"Vzz_1e21_V_per_m2": 2.01, "asymmetry": 0.32, "Vzz_axis": "along c", "isotope": "63Cu", "quadrupole_coupling_size_MHz": 10.7, "highest_NQR_line_MHz": 5.44}, "Cu2": {"Vzz_1e21_V_per_m2": 1.56, "asymmetry": 0.57, "Vzz_axis": "at 42° to its shortest bond (to In)", "isotope": "63Cu", "quadrupole_coupling_size_MHz": 8.27, "highest_NQR_line_MHz": 4.36}, "In1": {"Vzz_1e21_V_per_m2": 8.13, "asymmetry": 1.0, "isotope": "115In", "quadrupole_coupling_size_MHz": 152, "highest_NQR_line_MHz": 23.1}, "In2": {"Vzz_1e21_V_per_m2": 5.12, "asymmetry": 0.19, "isotope": "115In", "quadrupole_coupling_size_MHz": 95.5, "highest_NQR_line_MHz": 15.9}, "In3": {"Vzz_1e21_V_per_m2": 6.41, "asymmetry": 0.33, "isotope": "115In", "quadrupole_coupling_size_MHz": 120, "highest_NQR_line_MHz": 19.8}, "In4": {"Vzz_1e21_V_per_m2": 9.36, "asymmetry": 0.03, "isotope": "115In", "quadrupole_coupling_size_MHz": 175, "highest_NQR_line_MHz": 29.1}, "In5": {"Vzz_1e21_V_per_m2": 8.63, "asymmetry": 0.09, "isotope": "115In", "quadrupole_coupling_size_MHz": 161, "highest_NQR_line_MHz": 26.8}}}, "ground_state": {"method": "r²SCAN", "program": "dft", "energy_above_hull_meV_per_atom": 55, "magnetic_order": "none"}, "notes_on_the_results": {"notes": ["By Löwdin's projections, Cu1's d orbitals hold 9.77 electrons, and dxy + dx²−y² − (dxz + dyz)/2 − dz² is +0.01, with z along the axis of Vzz; Cu2's d orbitals hold 9.76 electrons, and dxy + dx²−y² − (dxz + dyz)/2 − dz² is +0.01, with z along the axis of Vzz. These counts move charge from anions to cations, so they compare only between sites with like neighbours, and to about 0.03 electron. A positive imbalance makes Vzz more positive, but uneven p orbitals, which aren't counted, often outweigh it.", "At La, In1, In2, In3, In4 and In5, a coarser mesh of k-points may change the gradient by up to a quarter, or by 0.04 × 10²¹ V/m² where it is small.", "Where the asymmetry is near 1, Vzz's sign and axis say little."]}, "run_times": {"this_property": ["r²SCAN single point with electric field gradients, 2 runs (13 atoms): 19 s (360 k-points) and 36 s (768 k-points) on 16 vCPUs (AMD EPYC).", "r²SCAN single point (13 atoms, 360 k-points): 31 s on 16 vCPUs (AMD EPYC).", "Together these used 23 vCPU-minutes."]}}